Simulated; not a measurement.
{"formula": "SnSbO2Br", "space_group": "Cmcm", "property": "refractive index and optical absorption", "method": {"name": "r²SCAN by independent particles, moved to HSE06's gap, without excitons, local fields, phonons or spin–orbit coupling", "program": "dft", "known_error": "In our tests on 54 crystals with direct gaps over 1.2 eV, it missed the refractive index measured below the gap by 3% on average, while Abbe numbers were about a quarter too high, and absorption near the edge was often only half the measured."}, "notes": ["If p, d or f levels of Sb form a band edge, spin–orbit coupling mixes them, which can shrink the spread between polarisations.", "The onsets share the error of HSE06's gap. In our tests on 31 oxides and halides of Zn, Cd, Ga, In, Ge, Sn or Sb, HSE06's gap was nearly always narrower than the measured one, by 0.55 eV on average.", "The remaining notes are on the crystal's structure and ground state.", "The gap in r²SCAN is typically 20 to 30% too narrow, by our tests."], "values": {"refractive_index_at_long_wavelengths": 2.46, "electronic_permittivity": 6.03, "refractive_index_at_589_nm": 2.61, "refractive_index_at_589_nm_by_polarisation": {"along a": 2.64, "along b": 2.52, "along c": 2.67}, "birefringence_at_long_wavelengths": 0.142, "birefringence_at_589_nm": 0.152, "abbe_number": null, "onset_of_direct_absorption_at_1_per_μm_eV": 2.77, "onset_above_band_gap_eV": 0.53, "onset_of_direct_absorption_at_10_per_μm_eV": 3.55, "direct_absorption_at_589_nm_per_μm": 0, "efficiency_of_an_ideal_solar_cell_0.5_μm_thick_by_direct_absorption_percent": 5.9}, "structure": {"cell": {"a": 5.561, "b": 12.684, "c": 5.471}, "sites": [["Sn", "4c", 0, 0.1035, 0.25], ["Sb", "4c", 0, 0.4195, 0.25], ["O", "8e", 0.2678, 0, 0], ["Br", "4c", 0, 0.7558, 0.25]], "relaxed_in": "r²SCAN", "starting_structure": "a calculated one from the Alexandria database"}, "ground_state": {"method": "r²SCAN", "program": "dft", "energy_above_hull_meV_per_atom": 81, "magnetic_order": "none"}, "notes_on_the_results": {"notes": ["Every transition is moved up by 0.45 eV, which makes the least direct gap 2.64 eV, as in HSE06. The band gap in HSE06 is 2.24 eV, and without phonons nothing is absorbed between the two.", "The transition across r²SCAN's least direct gap, at Γ, is allowed: its Kane energy 2|p|²/m is 1.18 eV, as a mean over polarisations (0.00 along a, 3.5 along b and 0.00 along c).", "Some polarisation reaches 1 per μm at 2.65 eV, and at 3.39 eV all of them do, a spread of 0.74 eV. By axis, it is first reached at 3.39 eV along a, 2.65 eV along b and 3.34 eV along c.", "Up to 10 eV, the mean ε₂, smoothed by 0.1 eV, has a peak of 11 at 6.0 eV.", "The mean index rises by 0.1451 from 656 to 486 nm, for an Abbe number of 11.1, which doesn't count, since the crystal absorbs at or near those wavelengths.", "Sunlight (AM1.5G) offers 9.9 mA/cm² above the band gap of 2.24 eV, of which a film 500 nm thick on a mirror, with no reflection at its front, absorbs 3.4 by direct transitions. With only the radiative loss of a perfect absorber with that gap, a film's efficiency would be 5.9%. With so indirect a gap a real film also absorbs with a phonon's help, as silicon does, and could be far more efficient."]}, "run_times": {"this_property": ["HSE06 single point with band energies (10 atoms, 48 k-points, bands at 6 k-points): 20 s on 16 vCPUs (Intel Xeon).", "r²SCAN single point with independent-particle optics (10 atoms, 96 k-points, 48-point k-mesh for the optics, 86 bands, k·p interpolation between the k-points): 67 s on 4 vCPUs (Intel Xeon).", "r²SCAN single point with independent-particle optics (10 atoms, 96 k-points, 1 k-point for the optics, 17 empty bands): 18 s on 4 vCPUs (Intel Xeon).", "Together these used 11 vCPU-minutes."]}}